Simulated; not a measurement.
{"formula": "Al2O3", "crystal": "Al2O3", "space_group": "R-3c", "property": "how much a point defect lowers the lattice thermal conductivity", "of": {"defect": "H on O's site", "site": "18e (0.3063, 0, 0.25)", "charge": -1, "unpaired_electrons": 0, "guest's_distance_from_that_site_in_r²SCAN_Å": 1.77, "masses_amu": {"H": 1.0, "O": 16.0}, "1e20_per_cm3_as_percent_of_the_atoms": 0.085}, "series": ["Defects on O's site in Al2O3, at a charge of −1, as scatterers of heat", "H on O's site in Al2O3, at each charge, as a scatterer of heat", "H on O's site in different crystals, at a charge of −1, as a scatterer of heat"], "method": {"programs": "VASP 6.6.1 for the forces, phono3py 4.13 for three-phonon scattering and the Boltzmann equation, FourPhonon 1.3 for four-phonon scattering, and our own scripts for the sum over the three lowest branches, isotope scattering (by Tamura's formula), relaxations, force constants and T-matrix", "steps": ["The defect's spin and starting structure were taken from a separate search of ours in VASP, among several structures.", "It was relaxed in r²SCAN in supercells of 80 and 160 sites, and from r²SCAN's structure in HSE06 and in PBEsol in 80, each at that method's own lattice constants, in a uniform background charge. Its distances and stretching constants are given for the large supercell in r²SCAN, and for the small one in the other two.", "In each of those, force constants were calculated for the guest and its first neighbours, and for any far-moved or spin-bearing atoms and their neighbours, by moves of ±0.02 Å, with symmetry used for equivalent atoms. In r²SCAN's small supercell that was done for the nearest 22 atoms, out to about the second neighbours, and every method takes the outer ones' part from there. HSE06 and PBEsol take the change from the small supercell to the large one from r²SCAN. Further out, to about 8 Å, the change in the force constants comes from the defect's strain and the pure crystal's third-order constants.", "Each phonon's rate of scattering is the T-matrix's, which holds to all orders for one defect in an endless crystal (after Mingo and others, 2010). It's averaged over the defect's orientations, multiplied by the concentration, and added to the phonon's other rates. A rate that is given for a frequency is a weighted mean over the phonons within about 12% of it, each scaled to it as the fourth power (or within about 20% and as the square, for the pure crystal's). So near a sharp resonance it can be far from the rate at that very frequency. Mass and bonds interfere, so their separate parts don't add up to the whole. A resonance here is a frequency at which one scattering channel's phase shift rises through an odd multiple of π/2, where that channel scatters as strongly as it can. It may be sharp or very broad, and is counted only if the shift goes on by at least 0.1π before it falls back. The shifts are found with the crystal's spectrum smoothed over about 0.2% of its highest frequency, so a resonance that needs a sharper feature of that spectrum, such as a flat band's edge, isn't counted. In 200 tests on coarser grids of frequencies and wavevectors, 96% gave the same result within 3%. In the others the lowest resonance moved by up to 60%, or was found on only one grid.", "The pure crystal was relaxed in each method, at 0 K and with no thermal expansion. HSE06's was relaxed in r²SCAN with the hybrid's change in the forces and stress added, as found in a supercell of 80 atoms.", "Its harmonic force constants come from moving each atom by ±0.02 Å, in r²SCAN in a supercell of 160 atoms. HSE06's and PBEsol's are those, plus the method's own difference from r²SCAN in 80 atoms. Each supercell has one k-point, away from Γ, and a cutoff of 420 eV. The dipoles' long-range part has VASP's Born charges in PBEsol, and the electronic permittivity in r²SCAN from our DFT code. It's multiplied by 1.01 in HSE06 and 0.92 in PBEsol, as fitted to their distant force constants.", "Its third- and fourth-order constants were fitted to the forces in small, randomly shaken supercells, in r²SCAN and in PBEsol. HSE06 has no fit of its own. It takes r²SCAN's, with the third order multiplied by 0.99, the ratio of the two methods' cubic forces in one shaken supercell.", "The conductivity is the lattice's alone, with three-phonon, four-phonon and natural isotope scattering, and is a mean over directions unless one is named. Relaxation times were summed over a mesh of 2,535 wavevectors, except in the three lowest branches, which our own script summed over 6,000 distinct ones that crowd towards Γ. There the three- and four-phonon rates are interpolated, with the three-phonon ones near Γ calculated on meshes two and four times as fine. For longer waves than were calculated, both are taken to fall as the square of the frequency. What the full solution of the Boltzmann equation adds to the relaxation times' result was taken from a mesh of 441 wavevectors, and the tunnelling between branches was added."], "known_error": "This method missed our pass mark against measurements at 300 K. For 11 impurities that give few free carriers, r²SCAN's added thermal resistivity is typically off by a factor of 1.6, either way, where the mark was 1.5. The worst three are off by 2.5 to 3, and the conductivity itself typically by 22%. Of 21 pairs of their samples that differ clearly, 15 are in the right order. A twelfth impurity gave no result. No oxide is in that check. It's much worse for dopants that give free carriers. For five in Si, 3C-SiC and GaN, the measured added resistivity is typically four times r²SCAN's, and can be far more, probably because the carriers' own scattering is left out. So these values aren't those of a crystal with that many free carriers. The change in the force constants is cut off beyond the nearest atoms, in every method alike. Against r²SCAN's own forces for a frozen sound wave, on ten dopants, that put the bonds' part of the scattering off by about 10% in the middle of the acoustic band, and by a typical factor of 1.5 (2.7 at worst) at the lowest frequencies tested, either way. Against published calculations of 12 defects, r²SCAN's added resistivity is within 40% for nine. For three shallow dopants it's about two to four times smaller than theirs, which we haven't explained."}, "results": {"r²SCAN": {"mean_conductivity_at_300_K_without_free_carriers_W_per_m_K": {"pure": 38.8, "1e17 per cm³": 38.8, "1e18 per cm³": 38.7, "1e19 per cm³": 37.4, "1e20 per cm³": 29.7, "1e21 per cm³": 15.0}, "defects_per_cm3_that_lower_it_by": {"a tenth": 3.1e+19, "half": 4.8e+20}, "with_1e20_defects_per_cm3": {"fall_at_300_K_percent": 24, "added_thermal_resistivity_at_300_K_m_K_per_kW": 7.9, "conductivity_at_300_K_with_part_of_the_scattering_W_per_m_K": {"the change of mass alone": 38.4, "the change of the bonds alone": 28.7}, "other_conductivities_W_per_m_K": {"across c, at 300 K": {"pure": 38.9, "with_defects": 30.0}, "along c, at 300 K": {"pure": 38.7, "with_defects": 29.1}, "at 200 K": {"pure": 76.0, "with_defects": 48.7}, "at 400 K": {"pure": 26.5, "with_defects": 22.0}, "at 600 K": {"pure": 16.7, "with_defects": 14.9}, "with boundaries that limit free paths to 20 nm, at 300 K": {"pure": 13.3, "with_defects": 11.0}, "with boundaries that limit free paths to 100 nm, at 300 K": {"pure": 22.5, "with_defects": 17.1}, "with boundaries that limit free paths to 1000 nm, at 300 K": {"pure": 32.2, "with_defects": 23.8}}, "below_which_half_of_the_heat_is_carried_by_relaxation_times_at_300_K": {"frequency_THz": {"pure": 5.1}, "free_path_nm": {"pure": 53}}, "mean_scattering_rates_of_phonons_at_300_K_per_ns": {"2 THz": {"by_the_defects": 1.5, "by_their_mass_alone": 0.02, "by_their_bonds_alone": 1.5, "in_the_pure_crystal": 33}, "3 THz": {"by_the_defects": 10, "by_their_mass_alone": 0.096, "by_their_bonds_alone": 13, "in_the_pure_crystal": 75}, "4 THz": {"by_the_defects": 170, "by_their_mass_alone": 0.28, "by_their_bonds_alone": 160, "in_the_pure_crystal": 130}, "6 THz": {"by_the_defects": 160, "by_their_mass_alone": 1.2, "by_their_bonds_alone": 210, "in_the_pure_crystal": 260}, "8 THz": {"by_the_defects": 160, "by_their_mass_alone": 2.5, "by_their_bonds_alone": 150, "in_the_pure_crystal": 360}, "12 THz": {"by_the_defects": 160, "by_their_mass_alone": 12, "by_their_bonds_alone": 150, "in_the_pure_crystal": 350}}}, "lowest_resonance": {"frequency_THz": 4.0}, "the_guest's_neighbours": [{"to": "1 Al", "distance_Å": 1.61, "stretching_constant_eV_per_Å2": 7.8}, {"to": "1 Al", "distance_Å": 1.73, "stretching_constant_eV_per_Å2": 1.7}, {"to": "2 O", "distance_Å": 2.07, "stretching_constant_eV_per_Å2": 5.0}, {"to": "2 O", "distance_Å": 2.18, "stretching_constant_eV_per_Å2": 3.8}, {"to": "1 O", "distance_Å": 2.26, "stretching_constant_eV_per_Å2": 3.3}, {"to": "1 Al", "distance_Å": 2.53, "stretching_constant_eV_per_Å2": -0.1}, {"to": "1 Al", "distance_Å": 2.6, "stretching_constant_eV_per_Å2": -0.1}, {"to": "1 Al", "distance_Å": 3.46, "stretching_constant_eV_per_Å2": -0.6}], "O's_neighbours_in_the_pure_crystal": [{"to": "2 Al", "distance_Å": 1.85, "stretching_constant_eV_per_Å2": 6.7}, {"to": "2 Al", "distance_Å": 1.97, "stretching_constant_eV_per_Å2": 1.5}], "principal_stiffnesses_against_moving_that_atom_alone_eV_per_Å2": {"H": [4.5, 6.7, 16.3], "O in the pure crystal": [12.8, 19.9, 25.5]}}, "HSE06": {"mean_conductivity_at_300_K_without_free_carriers_W_per_m_K": {"pure": 36.7, "1e17 per cm³": 36.7, "1e18 per cm³": 36.5, "1e19 per cm³": 35.4, "1e20 per cm³": 28.2, "1e21 per cm³": 14.3}, "defects_per_cm3_that_lower_it_by": {"a tenth": 3.2e+19, "half": 4.9e+20}, "with_1e20_defects_per_cm3": {"fall_at_300_K_percent": 23, "added_thermal_resistivity_at_300_K_m_K_per_kW": 8.1, "conductivity_at_300_K_with_part_of_the_scattering_W_per_m_K": {"the change of mass alone": 36.3, "the change of the bonds alone": 27.4}, "other_conductivities_W_per_m_K": {"across c, at 300 K": {"pure": 36.7, "with_defects": 28.5}, "along c, at 300 K": {"pure": 36.6, "with_defects": 27.7}, "at 200 K": {"pure": 71.3, "with_defects": 46.1}, "at 400 K": {"pure": 25.2, "with_defects": 21.0}, "at 600 K": {"pure": 15.9, "with_defects": 14.3}, "with boundaries that limit free paths to 20 nm, at 300 K": {"pure": 12.9, "with_defects": 10.7}, "with boundaries that limit free paths to 100 nm, at 300 K": {"pure": 21.5, "with_defects": 16.4}, "with boundaries that limit free paths to 1000 nm, at 300 K": {"pure": 30.5, "with_defects": 22.8}}, "below_which_half_of_the_heat_is_carried_by_relaxation_times_at_300_K": {"frequency_THz": {"pure": 5.1}, "free_path_nm": {"pure": 51}}, "mean_scattering_rates_of_phonons_at_300_K_per_ns": {"2 THz": {"by_the_defects": 1.6, "by_their_mass_alone": 0.021, "by_their_bonds_alone": 1.7, "in_the_pure_crystal": 35}, "3 THz": {"by_the_defects": 13, "by_their_mass_alone": 0.098, "by_their_bonds_alone": 20, "in_the_pure_crystal": 80}, "4 THz": {"by_the_defects": 150, "by_their_mass_alone": 0.29, "by_their_bonds_alone": 110, "in_the_pure_crystal": 140}, "6 THz": {"by_the_defects": 170, "by_their_mass_alone": 1.2, "by_their_bonds_alone": 210, "in_the_pure_crystal": 280}, "8 THz": {"by_the_defects": 160, "by_their_mass_alone": 2.4, "by_their_bonds_alone": 150, "in_the_pure_crystal": 380}, "12 THz": {"by_the_defects": 160, "by_their_mass_alone": 12, "by_their_bonds_alone": 150, "in_the_pure_crystal": 380}}}, "lowest_resonance": {"frequency_THz": 3.8}, "the_guest's_neighbours": [{"to": "1 Al", "distance_Å": 1.61, "stretching_constant_eV_per_Å2": 7.8}, {"to": "1 Al", "distance_Å": 1.73, "stretching_constant_eV_per_Å2": 1.6}, {"to": "2 O", "distance_Å": 2.07, "stretching_constant_eV_per_Å2": 5.0}, {"to": "2 O", "distance_Å": 2.17, "stretching_constant_eV_per_Å2": 3.8}, {"to": "1 O", "distance_Å": 2.24, "stretching_constant_eV_per_Å2": 3.5}, {"to": "1 Al", "distance_Å": 2.54, "stretching_constant_eV_per_Å2": -0.1}, {"to": "1 Al", "distance_Å": 2.6, "stretching_constant_eV_per_Å2": -0.1}, {"to": "1 Al", "distance_Å": 3.49, "stretching_constant_eV_per_Å2": -0.7}], "O's_neighbours_in_the_pure_crystal": [{"to": "2 Al", "distance_Å": 1.85, "stretching_constant_eV_per_Å2": 6.4}, {"to": "2 Al", "distance_Å": 1.97, "stretching_constant_eV_per_Å2": 1.4}], "principal_stiffnesses_against_moving_that_atom_alone_eV_per_Å2": {"H": [4.4, 6.5, 16.5], "O in the pure crystal": [12.7, 19.8, 25.4]}}, "PBEsol": {"mean_conductivity_at_300_K_without_free_carriers_W_per_m_K": {"pure": 35.9, "1e17 per cm³": 35.9, "1e18 per cm³": 35.8, "1e19 per cm³": 34.7, "1e20 per cm³": 27.8, "1e21 per cm³": 14.2}, "defects_per_cm3_that_lower_it_by": {"a tenth": 3.4e+19, "half": 5.1e+20}, "with_1e20_defects_per_cm3": {"fall_at_300_K_percent": 23, "added_thermal_resistivity_at_300_K_m_K_per_kW": 8.1, "conductivity_at_300_K_with_part_of_the_scattering_W_per_m_K": {"the change of mass alone": 35.5, "the change of the bonds alone": 26.9}, "other_conductivities_W_per_m_K": {"across c, at 300 K": {"pure": 36.1, "with_defects": 28.2}, "along c, at 300 K": {"pure": 35.5, "with_defects": 27.1}, "at 200 K": {"pure": 69.5, "with_defects": 45.4}, "at 400 K": {"pure": 24.7, "with_defects": 20.6}, "at 600 K": {"pure": 15.6, "with_defects": 14.0}, "with boundaries that limit free paths to 20 nm, at 300 K": {"pure": 12.7, "with_defects": 10.5}, "with boundaries that limit free paths to 100 nm, at 300 K": {"pure": 21.2, "with_defects": 16.2}, "with boundaries that limit free paths to 1000 nm, at 300 K": {"pure": 29.9, "with_defects": 22.5}}, "below_which_half_of_the_heat_is_carried_by_relaxation_times_at_300_K": {"frequency_THz": {"pure": 5.0}, "free_path_nm": {"pure": 49}}, "mean_scattering_rates_of_phonons_at_300_K_per_ns": {"2 THz": {"by_the_defects": 1.6, "by_their_mass_alone": 0.023, "by_their_bonds_alone": 1.7, "in_the_pure_crystal": 36}, "3 THz": {"by_the_defects": 14, "by_their_mass_alone": 0.11, "by_their_bonds_alone": 21, "in_the_pure_crystal": 81}, "4 THz": {"by_the_defects": 130, "by_their_mass_alone": 0.32, "by_their_bonds_alone": 98, "in_the_pure_crystal": 140}, "6 THz": {"by_the_defects": 160, "by_their_mass_alone": 1.4, "by_their_bonds_alone": 180, "in_the_pure_crystal": 280}, "8 THz": {"by_the_defects": 150, "by_their_mass_alone": 2.6, "by_their_bonds_alone": 140, "in_the_pure_crystal": 360}, "12 THz": {"by_the_defects": 160, "by_their_mass_alone": 14, "by_their_bonds_alone": 150, "in_the_pure_crystal": 380}}}, "lowest_resonance": {"frequency_THz": 3.7}, "the_guest's_neighbours": [{"to": "1 Al", "distance_Å": 1.63, "stretching_constant_eV_per_Å2": 7.2}, {"to": "1 Al", "distance_Å": 1.76, "stretching_constant_eV_per_Å2": 1.5}, {"to": "2 O", "distance_Å": 2.08, "stretching_constant_eV_per_Å2": 4.5}, {"to": "2 O", "distance_Å": 2.19, "stretching_constant_eV_per_Å2": 3.4}, {"to": "1 O", "distance_Å": 2.28, "stretching_constant_eV_per_Å2": 2.9}, {"to": "1 Al", "distance_Å": 2.51, "stretching_constant_eV_per_Å2": -0.1}, {"to": "1 Al", "distance_Å": 2.59, "stretching_constant_eV_per_Å2": -0.1}, {"to": "1 Al", "distance_Å": 3.48, "stretching_constant_eV_per_Å2": -0.5}], "O's_neighbours_in_the_pure_crystal": [{"to": "2 Al", "distance_Å": 1.86, "stretching_constant_eV_per_Å2": 6.4}, {"to": "2 Al", "distance_Å": 1.97, "stretching_constant_eV_per_Å2": 1.6}], "principal_stiffnesses_against_moving_that_atom_alone_eV_per_Å2": {"H": [3.9, 5.7, 14.9], "O in the pure crystal": [11.6, 18.5, 23.9]}}}, "agreement": "At 300 K, 1e20 of these defects per cm³ lower the mean conductivity by 24% in r²SCAN, 23% in HSE06 and 23% in PBEsol. So the methods agree closely on the added resistivity, whose largest value is 1.03 times the smallest. Beside that of the O that it replaces, the guest's mean stiffness is 53% lower in r²SCAN, 53% lower in HSE06 and 55% lower in PBEsol. In every method the change of the bonds alone scatters more than that of mass. The lowest resonance is at 4.0 THz in r²SCAN, 3.8 THz in HSE06 and 3.7 THz in PBEsol.", "structure": {"host": {"cell_in_Å": {"r²SCAN": {"a": 4.754, "c": 12.98}, "HSE06": {"a": 4.751, "c": 12.973}, "PBEsol": {"a": 4.773, "c": 13.008}}, "sites_in_r²SCAN": [["Al", "12c", 0.0, 0.0, 0.1482], ["O", "18e", 0.3063, 0.0, 0.25]], "starting_structure": "a measured one from the Crystallography Open Database"}, "the_guest's_place_in_r²SCAN_as_fractions_of_the_cell": [0.618, 0.288, 0.331], "nearby_atoms_in_r²SCAN_in_Å_from_the_guest_with_x_along_a_and_y_in_the_plane_of_a_and_b": [["H", 0.0, 0.0, 0.0], ["Al", 0.06, 0.09, -1.61], ["Al", 0.11, 0.16, 1.72], ["O", -1.67, 0.3, 1.18], ["O", 0.95, -1.41, 1.18], ["O", -0.66, 1.76, -1.09], ["O", 1.88, 0.08, -1.09], ["O", 1.08, 1.63, 1.13], ["Al", 0.08, -2.52, -0.25], ["Al", -2.29, -1.19, 0.26], ["Al", -2.28, 1.58, -0.19], ["Al", 2.53, -1.2, 0.26], ["Al", 2.52, 1.57, -0.21], ["Al", 0.12, 2.95, 0.25], ["O", -1.34, -2.54, 1.11], ["O", -2.98, 0.08, -1.04]]}, "notes": {"on all the methods": ["These values are for this defect alone, spread at random, with no clusters or precipitates. The higher concentrations may be far more than the crystal can dissolve.", "A charged defect comes with free carriers or with other defects that balance its charge, and their own scattering is left out, as is any heat that carriers conduct. For a shallow dopant, the free carriers can scatter more than the dopant does.", "The charge's pull on the ions is included only within the supercell. In 16 tests in r²SCAN, carrying it on to 11 Å by Coulomb's law typically raised the added resistivity by about 10% (from −4 to +21%), so it's probably a little low here, unless other charges screen that pull. The rates at the lowest frequencies typically rose by half, and at most nearly threefold, while some others fell. In 56 more tests it moved the lowest resonance by over 10% in about a tenth, and at most by a factor of two.", "In r²SCAN the guest has moved 1.8 Å off the site of the O that it replaces, so it isn't a plain substitution, and is more like an interstitial beside a vacancy.", "Spin–orbit coupling is left out.", "In r²SCAN, the added resistivity at 1e20 per cm³ changes by 0.3% without the finest mesh of wavevectors, by relaxation times, and by 5.8% if the second neighbours' own force constants come from the strain alone.", "One of the pure crystal's shear moduli can be found from its long waves in two ways, which elasticity requires to agree. As speeds of sound, they differ by 7% in r²SCAN, probably from errors in the supercell's most distant force constants. ", "The pure crystal's own force constants and scattering rates were calculated once beforehand, in 304 core-hours, which the runs below leave out.", "VASP prints its BRMIX warning once in a charged cell's first, rough run, since that starts from neutral atoms' density. That one is harmless."]}, "run_times": ["r²SCAN relaxation in VASP, 2 runs (80 to 160 atoms): 465 to 847 s each on 16 vCPUs (AMD EPYC).", "r²SCAN force constants in VASP, 7 runs (80 to 160 atoms): 903 to 2,385 s each on 16 vCPUs (AMD EPYC, Intel Xeon).", "the change in the force constants, and the supercell's stability, 4 runs: 1 to 2 s each on 4 vCPUs (AMD EPYC, Intel Xeon).", "the T-matrix, and the Boltzmann equation in phono3py, 3 runs: 163 to 269 s each on 16 vCPUs (AMD EPYC, Intel Xeon).", "the scattering's phase shifts, for any resonances, 3 runs: 79 to 80 s each on 16 vCPUs (AMD EPYC, Intel Xeon).", "HSE06 relaxation in VASP (80 atoms): 689 s on 16 vCPUs (AMD EPYC).", "HSE06 force constants in VASP, 3 runs (80 atoms): 2,183 to 3,426 s each on 16 vCPUs (AMD EPYC, Intel Xeon).", "PBEsol relaxation in VASP (80 atoms): 149 s on 16 vCPUs (AMD EPYC).", "PBEsol force constants in VASP (80 atoms): 1,046 s on 16 vCPUs (AMD EPYC)."]}